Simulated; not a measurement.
{"title": "A matched pair for the selective deposition of HfO₂: HfCl₄, with EtOH as the inhibitor, on Mo(110) and on SiO₂", "precursor": "HfCl₄ [hafnium tetrachloride]", "inhibitor": "EtOH [ethanol]", "co-reactant": "H₂O [water]", "series": ["Selective deposition: HfCl₄ [hafnium tetrachloride], after EtOH [ethanol], on two surfaces. The first is each member in turn, and the second is amorphous SiO₂ with 4.1 OH per nm²", "Selective deposition: each precursor, after EtOH [ethanol], on two surfaces. The first is bare Mo(110), and the second is amorphous SiO₂ with 4.1 OH per nm²", "Selective deposition: HfCl₄ [hafnium tetrachloride], after each inhibitor, on two surfaces. The first is bare Mo(110), and the second is amorphous SiO₂ with 4.1 OH per nm²"], "method": "Plane-wave PAW DFT, on periodic slabs. Learned potentials quenched any glass and proposed the poses and paths, and r²SCAN+rVV10 refined the lowest, so it gives the structures, bond lengths and charges. The other functionals' energies are single points on those structures, with hybrids only where the slab has a gap. A lower pose or path may exist, and only a few sorts of first reaction were searched. On a layer those were up to three sorts at what is left of the surface, and one attack on the inhibitor.", "known_errors": "Such calculations failed our test of whether they predict a measured selectivity. A kinetic rule, which we fixed beforehand, turned their energies into a call of growth on one surface, on the other, or with no selectivity. It was right for 22 of 50 published cases (44%), where always saying “no selectivity” is right for 25. Of the 25 selective cases it got 6 and had 3 backwards, and it called 9 of the other 25 selective. Where all the functionals agreed it was right for 19 of 38. On 24 further cases it got 11, as does that same guess. This tests the slabs, the energies and that rule together, and says nothing of any one energy's accuracy. The simpler comparisons of rates that are given here weren't tested themselves, and neither they nor the methods' agreement should be read as a forecast of whether or where a film grows. Each surface is one small, ideal patch, which is taken to stay as it is. A rate is that of the most reactive site that was found, however scarce, so a face with few such sites can seem as reactive as one with many. Steps, grain boundaries, dirt, later reactions, the precursor's decomposition in the gas and the growth of nuclei are left out, so a ratio of first steps' rates isn't a film's selectivity. This method's transition states missed our check against measurements: r²SCAN+rVV10 put 18 of 19, mostly of small molecules on silicon and metals, lower against the gas than experiments do, and was off by 0.38 eV on average (76% of their mean size, or 3.7 decades in a rate at 250 °C), and rev-vdW-DF2 by 0.30 eV (59%). A second check judged r²SCAN+rVV10's mean errors by pass marks that we fixed beforehand. Its measurements are mostly of small molecules, and its desorptions mostly of weakly bound ones, near 200 K. The 55 free-energy barriers to desorption from metals were 22% off, mostly too high, which passes, but is no better than guessing one value for all (rev-vdW-DF2 was 30% off, mostly too low, and misses). Without Au and Ag r²SCAN+rVV10's error is 32%, which would miss. The 31 on bare oxides and graphite were 18% off, which passes (rev-vdW-DF2 was 29% off, and misses). The 20 prefactors of desorption were 1.5 decades off, mostly too high, which only just passes, but is no better than guessing one value for all. The 16 free-energy barriers to a first reaction on metals were 26% off, mostly too low, which misses (rev-vdW-DF2 was 26% off, mostly too low, and misses). The 14 free-energy barriers to a layer's decomposition on metals were 51% off, mostly too high, which misses, and is no better than guessing one value for all (rev-vdW-DF2 was 50% off, and misses). The worst was four times too high, in a perfect layer that left its fragments no free site, and 3 more layers gave no value. The 10 chances that a precursor reacts at a collision were 4.2 decades off, too high in 8, which misses, and is no better than guessing one value for all (rev-vdW-DF2 was 4.0 decades off, too high in 8, and misses). About half of those references are our estimates from the dose that saturates a face, whereas the calculation is for its best site. The 12 chances that H₂ or CH₄ reacts at a collision with a metal were 1.6 decades off, too high in 12, which passes (rev-vdW-DF2 was 1.0 decades off, too high in 10, and passes). The 43 full layers' densities were 27% off, which misses. On metals the outcome was right for 42 of 43 molecules that react on heating, and 18 of 27 that leave whole, which misses. Another 5 of its slowest cases hadn't ended. No rate was checked for a precursor of Mo, Ru or Hf, on a native oxide, or for any precursor on a layer. The SiO₂ slab isn't in its lowest form. The values here count from the slab as it was prepared, unless they say otherwise.", "definitions": "Energies are electronic ones, in eV, with no zero-point term. A binding energy, a top and a reaction energy count from the surface and the molecule apart, and are negative where they lie lower. A reaction's top is its highest saddle, or what stands in for one, and its products may lie higher still. Its barrier is that top above the whole molecule's bound state, as it's given. No barrier was searched between that state and the gas or a path's start, so the desorption barrier is taken as the binding's size. A reaction's values are those of the site where its path was followed, and its product may lie lower at another. A table of the fastest reaction's rates takes each method's own fastest at each temperature. But on a layer each reaction's way in from the gas was followed too, and gives the top where it's the harder step. A layer's loss counts from the intact layer, with any co-reactant apart. It's that of one of the better-held molecules, so a weaker one may go sooner, and the last ones later. A method that has no value for it is given r²SCAN+rVV10's in the fates. Those and the uptakes are a freshly dosed layer's, before any co-reactant. A star marks what is bound to the surface, and ·H a molecule or ligand that has taken up a hydrogen.", "rates": {"about": "Rates are by transition-state theory, from each named method's energies on r²SCAN+rVV10's structures, with a value for each temperature. The spread is the range of the methods' logarithms. rev-vdW-DF2 and optB88-vdW are close kin, so their agreement shows little. Gases are ideal, with their translation, rigid rotation, symmetry number and spin. Calculated vibrations are r²SCAN+rVV10's harmonic ones, of the whole molecule and of the surface's light atoms that it engages. A small imaginary one counts as real, and any under 50 cm⁻¹ is raised to that. Vibrations from the clean face are r²SCAN+rVV10's harmonic ones for the same sort of state without the inhibitor, so they leave out any entropy that crowding takes. Estimated vibrations come from a rule of ours, which turns a gas's rigid motions into soft vibrations and is fitted to calculated ones, so their prefactors are only typical ones. On 919 calculated states, most of them outside that fit, it misses the free energy's thermal part by 12% on average (about 13-fold in a rate at 280 °C), and by far more with bulky ligands, so it's shifted to match a like calculated state where there is one. Every site is taken to cover 0.2 nm², to match the calculated one, to ignore its neighbours and to trap each molecule that strikes it while it's empty. Desorption follows from that by detailed balance. “At once” marks a constant over kT/h, about 10¹³ s⁻¹, where this theory fails and no spread is given. A reaction's rate is how fast an unreacted site is converted for good, if that were its only reaction. A product can fall back until its by-product leaves, or until a further step uses it up, which is assumed to take a second. Only the time that a site spends unreacted is counted, so a rate can exceed that step's. A layer's group that leaves as a molecule counts as lost only once it's in the gas. An H atom that splits off an arriving molecule on a metal is assumed not to return. The rate includes the wait for a molecule, so it can't exceed the collisions, and methods that all reach that limit may still differ on the barrier. Tunnelling, other conformers and a weakly bound molecule's free gliding are left out, so the spread isn't the whole error. These are single steps on an ideal face, and not rates of growth.", "celsius": [150, 250, 350], "pressures_Pa": {"precursor": 10, "inhibitor": 100, "co-reactant": 100}}, "surfaces": {"Mo(110)": {"is": "bare Mo(110)", "work_function_eV": {"r²SCAN+rVV10": 4.74}}, "SiO₂": {"is": "amorphous SiO₂ with 4.1 OH per nm²", "note": "This is one patch of 1.5 nm² of one glass, whose sites differ from each other and from other patches'. It has strained small rings, and hollows about 5 Å deep.", "slab's_band_edges_from_the_vacuum_eV": {"r²SCAN+rVV10": {"highest_filled": -8.15, "lowest_empty": -1.93}, "HSE06-D3(BJ)": {"highest_filled": -9.09, "lowest_empty": -1.75}}}}, "precursor_on_the_clean_surfaces": {"Mo(110)": {"cell": "1.12 nm², 64 atoms before the gas, 3×3 k-points and 510 eV", "whole_molecule": {"held_by": "4 bonds between its Hf and the face's Mo and 6 bonds between its Cl and the face's Mo", "shortest_distances_Å": {"its Hf to the face's Mo": 2.73, "its Cl to the face's Mo": 2.55}, "its_most_stretched_bond": "Hf–Cl, by 17%", "bader_charge_of_the_bound_molecule_e": -1.01, "binding_energy_eV": {"r²SCAN+rVV10": -3.23, "rev-vdW-DF2": -2.88, "optB88-vdW": -2.82, "spread": "0.41 eV (13%)"}, "vibrations": "calculated", "desorption": {"log10_prefactor_per_second_at_250_C": 17.1, "log10_rate_constant_per_second": {"r²SCAN+rVV10": [-20.1, -13.0, -8.2], "rev-vdW-DF2": [-15.9, -9.6, -5.3], "optB88-vdW": [-15.2, -9.0, -4.9], "spread": [4.9, 4.0, 3.3]}}}, "fastest_reaction_by_r²SCAN+rVV10_at_250_C": {"equation": "HfCl₄ → HfCl₃* + Cl*", "doubts": ["Some of these results are doubtful; see the notes after them."], "sort": "scission of its Hf–Cl bond", "lengths_at_its_top_Å": {"Hf–Cl, parting": 3.17}, "bader_charge_of_the_gas's_atoms_at_its_end_e": -1.1, "reaction_energy_eV": {"r²SCAN+rVV10": -3.18, "rev-vdW-DF2": -2.85, "optB88-vdW": -2.76, "spread": "0.42 eV (13%)"}, "vibrations": "calculated and estimated", "log10_prefactor_per_second_at_250_C": 13.1, "notes_on_the_results": {"doubts": ["By r²SCAN+rVV10 at 250 °C its product mostly falls back, so its rate rests on the assumed further step, and would be higher if that is quicker, as when its parts move apart on the metal or one of them desorbs.", "Its product is only a shoulder just past the saddle, and no settled form of it was found.", "Its top has no imaginary vibration among the atoms that were moved, so it's very flat, or needs more of the face to move."]}}}, "SiO₂": {"cell": "1.45 nm², 101 atoms before the gas, 1×1 k-points and 540 eV", "whole_molecule": {"held_by": "2 bonds between its Hf and the face's O and 2 hydrogen bonds between its Cl and the face's H", "shortest_distances_Å": {"its Hf to the face's O": 2.32, "its Cl to the face's H": 2.36}, "its_most_stretched_bond": "Hf–Cl, by 6%", "bader_charge_of_the_bound_molecule_e": -0.04, "binding_energy_eV": {"r²SCAN+rVV10": -1.32, "rev-vdW-DF2": -1.03, "optB88-vdW": -1.28, "HSE06-D3(BJ)": -1.36, "ωB97M-V": -1.44, "spread": "0.41 eV (31%)"}, "vibrations": "calculated", "desorption": {"log10_prefactor_per_second_at_250_C": 17.4, "log10_rate_constant_per_second": {"r²SCAN+rVV10": [3.0, 5.7, 7.6], "rev-vdW-DF2": [6.4, 8.5, 9.9], "optB88-vdW": [3.5, 6.2, 8.0], "HSE06-D3(BJ)": [2.5, 5.4, 7.3], "ωB97M-V": [1.6, 4.6, 6.7], "spread": [4.8, 3.9, 3.2]}}}, "fastest_reaction_by_r²SCAN+rVV10_at_250_C": {"equation": "O–H* + HfCl₄ → O–HfCl₃* + HCl", "sort": "exchange of its Cl with the face's O–H", "lengths_at_its_top_Å": {"O–H, parting": 1.39, "H–Cl, forming": 1.43, "Hf–O, forming": 2.1}, "reaction_energy_with_the_by_product_in_the_gas_eV": {"r²SCAN+rVV10": -0.56, "rev-vdW-DF2": -0.43, "optB88-vdW": -0.59, "HSE06-D3(BJ)": -0.66, "ωB97M-V": -0.67, "spread": "0.24 eV (43%)"}, "desorption_barrier_of_the_by_product_eV": {"r²SCAN+rVV10": 0.5, "rev-vdW-DF2": 0.4, "optB88-vdW": 0.49, "HSE06-D3(BJ)": 0.43, "ωB97M-V": 0.49, "spread": "0.10 eV (20%)"}, "vibrations": "calculated", "log10_prefactor_per_second_at_250_C": 12.5}}}, "inhibitor_on_the_clean_surfaces": {"Mo(110)": {"cell": "1.12 nm², 64 atoms before the gas, 3×3 k-points and 540 eV", "whole_molecule": {"held_by": "2 bonds between its O and the face's Mo", "shortest_distances_Å": {"its O to the face's Mo": 2.36}, "its_most_stretched_bond": "C–O, by 3%", "bader_charge_of_the_bound_molecule_e": -0.04, "binding_energy_eV": {"r²SCAN+rVV10": -1.08, "rev-vdW-DF2": -0.92, "optB88-vdW": -0.96, "spread": "0.16 eV (15%)"}, "vibrations": "calculated", "desorption": {"log10_prefactor_per_second_at_250_C": 16.7, "log10_rate_constant_per_second": {"r²SCAN+rVV10": [4.9, 7.1, 8.7], "rev-vdW-DF2": [6.8, 8.7, 10.0], "optB88-vdW": [6.4, 8.4, 9.7], "spread": [1.9, 1.6, 1.3]}}}, "fastest_reaction_by_r²SCAN+rVV10_at_250_C": {"equation": "EtOH → OEt* + H*, by O–H scission", "sort": "scission of its O–H bond", "lengths_at_its_top_Å": {"O–H, parting": 1.18}, "bader_charge_of_the_gas's_atoms_at_its_end_e": -1.13, "vibrations": "calculated", "log10_prefactor_per_second_at_250_C": 13.0}, "other_reactions": [{"equation": "EtOH → C₂H₅O* + H*, by C–H scission"}]}, "SiO₂": {"cell": "1.45 nm², 101 atoms before the gas, 1×1 k-points and 540 eV", "whole_molecule": {"held_by": "1 hydrogen bond between its O and the face's H and 1 hydrogen bond between its H and the face's O", "shortest_distances_Å": {"its O to the face's H": 1.59, "its H to the face's O": 1.91}, "bader_charge_of_the_bound_molecule_e": 0.04, "binding_energy_eV": {"r²SCAN+rVV10": -1.0, "rev-vdW-DF2": -0.98, "optB88-vdW": -1.11, "HSE06-D3(BJ)": -1.01, "ωB97M-V": -0.96, "spread": "0.15 eV (15%)"}, "vibrations": "calculated", "desorption": {"log10_prefactor_per_second_at_250_C": 17.0, "log10_rate_constant_per_second": {"r²SCAN+rVV10": [6.3, 8.3, 9.7], "rev-vdW-DF2": [6.5, 8.5, 9.9], "optB88-vdW": [5.0, 7.3, 8.8], "HSE06-D3(BJ)": [6.1, 8.2, 9.6], "ωB97M-V": [6.7, 8.7, 10.0], "spread": [1.7, 1.4, 1.2]}}}, "fastest_reaction_by_r²SCAN+rVV10_at_250_C": {"equation": "OH* + EtOH → OEt* + H₂O", "doubts": ["Some of these results are doubtful; see the notes after them."], "sort": "condensation of its O–H with the face's O–H group", "lengths_at_its_top_Å": {"O–H, parting": 1.16, "Si–O, forming": 1.79, "H–O, forming": 1.18}, "reaction_energy_with_the_by_product_in_the_gas_eV": {"r²SCAN+rVV10": -0.16, "rev-vdW-DF2": -0.16, "optB88-vdW": -0.21, "HSE06-D3(BJ)": -0.16, "ωB97M-V": -0.19, "spread": "0.05 eV (31%)"}, "desorption_barrier_of_the_by_product_eV": "The products lie under 0.1 eV higher apart than where the path ended, which may be a strained state.", "vibrations": "calculated", "log10_prefactor_per_second_at_250_C": 11.5, "notes_on_the_results": {"doubts": ["A stretch of its way has no located saddle, and a higher one may lie there.", "One of its bonds parts where no saddle was located, so its saddle is that of another stage."]}}, "other_reactions": [{"equation": "EtOH → OEt* + H*, by O–H scission, opening one of the face's Si–O bonds", "notes_on_the_results": {"doubts": ["At 250 °C its product mostly falls back.", "A path with a saddle 0.37 eV lower was passed over, for its poorer product or its other stages."]}}]}}, "inhibitor_layers": {"Mo(110)": {"form": "a layer of C₂H₅O from EtOH, held by O–Mo bonds (EtOH → C₂H₅O* + ½ H₂)", "molecules_in_the_cell": 9, "molecules_per_nm2": 5.9, "height_Å": 4.6, "bonds_to_the_face": {"O–Mo": {"for_each_molecule": 2.9, "mean_Å": 2.21}}, "share_of_the_face_hidden_from_above": 0.95, "widest_opening_from_above_Å": 1.1, "widest_opening_with_one_missing_Å": 2.2, "energy_of_adding_the_first_eV": {"r²SCAN+rVV10": -2.02, "rev-vdW-DF2": -1.87, "optB88-vdW": -1.95, "spread": "0.15 eV (7%)"}, "loss_by_heat": {"equation": "C₂H₅O* → C₂H₅* + O*", "doubts": ["Some of these results are doubtful; see the notes after them."], "reaction_energy_eV": {"r²SCAN+rVV10": -0.83, "rev-vdW-DF2": -0.69, "optB88-vdW": -0.66, "spread": "0.17 eV (20%)"}, "vibrations": "calculated and estimated", "log10_rate_of_crossing_its_top_per_molecule_per_second": {"r²SCAN+rVV10": [2.5, 4.6, 6.1], "rev-vdW-DF2": [3.3, 5.2, 6.6], "optB88-vdW": [3.4, 5.3, 6.6], "spread": [0.9, 0.7, 0.5]}, "notes_on_the_results": {"doubts": ["In C₂H₅O* → C₂H₅* + O* nothing was followed to the gas. Its products were reached by no joined path, and may still lie far above their lowest places. So the molecule may decompose nearly as fast as it crosses that top.", "Its reaction energy is that of a lower form of the product, to which no way was calculated.", "The layer is crowded, in that its weakest molecule gains 1.0 eV less than a lone one in r²SCAN+rVV10. Any one molecule's loss can relieve that, so a fast loss may only thin the layer."]}}, "loss_by_H₂O": {"equation": "C₂H₅O* + H₂O → EtOH + OH*", "doubts": ["Some of these results are doubtful; see the notes after them."], "reaction_energy_with_the_by_product_in_the_gas_eV": {"rev-vdW-DF2": 0.22, "optB88-vdW": 0.31}, "vibrations": "calculated", "log10_rate_per_molecule_per_second": {"rev-vdW-DF2": [4.5, 4.7], "optB88-vdW": [3.0, 3.7, 4.1]}, "notes_on_the_results": {"doubts": ["This is of H₂O's binding. The face has rearranged under the bound molecule, in that 1 of its Mo–O bonds parted. The binding includes that, and no barrier to it was searched for.", "The layer is crowded, in that its weakest molecule gains 1.0 eV less than a lone one in r²SCAN+rVV10. Any one molecule's loss can relieve that, so a fast loss may only thin the layer."]}}}, "SiO₂": {"form": "a layer of C₂H₅O from EtOH, held by O–Si bonds, in place of some of the face's OH (EtOH + OH* → C₂H₅O* + H₂O)", "molecules_in_the_cell": 5, "molecules_per_nm2": 3.4, "height_Å": 2.1, "bonds_to_the_face": {"O–Si": {"for_each_molecule": 1.0, "mean_Å": 1.61}}, "hydrogen_bonds": {"the face's O–H to its O": {"for_each_molecule": 0.2, "mean_Å": 2.04}}, "share_of_the_face_hidden_from_above": 0.62, "widest_opening_from_above_Å": 4.2, "widest_opening_with_one_missing_Å": 4.8, "face's_protons_left_in_the_cell": {"O–H": 1}, "energy_of_adding_the_first_eV": {"r²SCAN+rVV10": -0.2, "rev-vdW-DF2": -0.21, "optB88-vdW": -0.29, "HSE06-D3(BJ)": -0.23, "ωB97M-V": -0.24, "spread": "0.09 eV (45%)"}, "loss_by_heat": {"equation": "C₂H₅O* + H* → EtOH", "doubts": ["Some of these results are doubtful; see the notes after them."], "reaction_energy_with_the_by_product_in_the_gas_eV": {"r²SCAN+rVV10": 2.22, "rev-vdW-DF2": 2.04, "optB88-vdW": 2.22, "HSE06-D3(BJ)": 2.13, "ωB97M-V": 2.23, "spread": "0.19 eV (9%)"}, "vibrations": "calculated", "log10_rate_per_molecule_per_second": {"r²SCAN+rVV10": [-8.2, -3.4, -0.4], "rev-vdW-DF2": [-6.0, -1.8, 0.8], "optB88-vdW": [-8.2, -3.4, -0.2], "HSE06-D3(BJ)": [-7.1, -2.7, 0.0], "ωB97M-V": [-8.3, -3.6, -0.7], "spread": [2.3, 1.8, 1.5]}, "notes_on_the_results": {"doubts": ["Another proposed path, which might be lower, came to nothing in DFT.", "The step C₂H₅O* + H* → EtOH uses up a cell's 1 remaining acidic H, so by itself it can take at most 1 of its 5 molecules, and only thins the layer."]}}, "loss_by_H₂O": {"equation": "C₂H₅O* + H₂O → EtOH + OH*", "doubts": ["Some of these results are doubtful; see the notes after them."], "reaction_energy_with_the_by_product_in_the_gas_eV": {"r²SCAN+rVV10": 0.12, "rev-vdW-DF2": 0.15, "optB88-vdW": 0.23, "HSE06-D3(BJ)": 0.16, "ωB97M-V": 0.18, "spread": "0.11 eV (92%)"}, "vibrations": "calculated", "log10_rate_per_molecule_per_second": {"r²SCAN+rVV10": [-9.5, -7.3, -5.9], "rev-vdW-DF2": [-9.6, -7.4, -5.9], "optB88-vdW": [-9.4, -7.3, -5.8], "HSE06-D3(BJ)": [-11.0, -8.6, -6.9], "ωB97M-V": [-10.9, -8.4, -6.8], "spread": [1.6, 1.3, 1.1]}, "notes_on_the_results": {"doubts": ["Another proposed path, which might be lower, came to nothing in DFT."]}}, "notes_on_the_results": {"doubts": ["By r²SCAN+rVV10 this form wouldn't be taken up in 100 s at 100 Pa and then stay for a second, between 100 and 300 °C, so the layer may not form."]}}}, "precursor_on_a_full_layer": {"Mo(110)": {"note": "These take the layer as given, though r²SCAN+rVV10 doesn't show it to stay at 150 or 250 or 350 °C.", "cell": "1.54 nm², with 160 atoms in the slab and its layer, 2×2 k-points and a cutoff of 540 eV", "whole_molecule": {"held_by": "no bond or hydrogen bond, going by distances", "shortest_distances_Å": {"its Cl to an inhibitor's H": 2.93}, "height_of_its_Hf_above_the_undisturbed_layer's_highest_heavy_atom_Å": 2.9, "bader_charge_of_the_bound_molecule_e": -0.12, "binding_energy_eV": {"r²SCAN+rVV10": -0.41, "rev-vdW-DF2": -0.39, "optB88-vdW": -0.59, "spread": "0.20 eV (49%)"}, "vibrations": "estimated", "desorption": {"log10_rate_constant_per_second": {"r²SCAN+rVV10": ["at once", "at once", "at once"], "rev-vdW-DF2": ["at once", "at once", "at once"], "optB88-vdW": [10.8, 11.9, 12.6]}}}}, "SiO₂": "It wasn't calculated, since this layer isn't shown to stay at any of these temperatures, by any of the methods."}, "precursor_on_a_layer_with_one_molecule_missing": {"Mo(110)": {"note": "These take the layer as given, though r²SCAN+rVV10 doesn't show it to stay at 150 or 250 or 350 °C.", "cell": "1.54 nm², with 152 atoms in the slab and its layer, 2×2 k-points and a cutoff of 540 eV", "doubts": ["Some of these results are doubtful; see the notes after them."], "whole_molecule": {"held_by": "no bond or hydrogen bond, going by distances", "shortest_distances_Å": {"its Hf to an inhibitor's H": 2.88}, "height_of_its_Hf_above_the_undisturbed_layer's_highest_heavy_atom_Å": 3.1, "bader_charge_of_the_bound_molecule_e": -0.11, "binding_energy_eV": {"r²SCAN+rVV10": -0.36, "rev-vdW-DF2": -0.32, "optB88-vdW": -0.48, "spread": "0.16 eV (44%)"}, "vibrations": "estimated", "desorption": {"log10_rate_constant_per_second": {"r²SCAN+rVV10": ["at once", "at once", "at once"], "rev-vdW-DF2": ["at once", "at once", "at once"], "optB88-vdW": [12.1, 12.9, "at once"]}}}, "notes_on_the_results": {"doubts": ["The whole precursor also has a lower state between the inhibitors. In r²SCAN+rVV10 it lies at -1.37 eV from the gas, and a held structure on that way in at +0.13. The rates don't wait in it, and so may be too high where it's cool.", "The search met a form of the layer that lies 0.16 eV below the one that it was given, and its energies count from that."]}}, "SiO₂": "It wasn't calculated, since this layer isn't shown to stay at any of these temperatures, by any of the methods."}, "comparison": {"about": "These are calculated steps on ideal slabs, and no forecast of whether or where a film grows, even where the methods agree. A rule that we built on such steps called 22 of 50 published cases of selective deposition rightly (44%), where always saying “no selectivity” gets 25. What follows comes from the same states as the rates above. The precursor's uptake is how often an empty site gains it for at least a second. Where the bound molecule stays that long, every collision is assumed to count, less any that a calculated saddle before that state turns back. Otherwise it's the collisions times the chance of its likeliest reaction that leaves its central atom there. It has a range where a product can fall back or carry that atom off, or where the whole molecule, if it ignored its neighbours, would fill most sites but leaves within a second, as the further step that uses that state up takes a second or no time. Where r²SCAN+rVV10 has a by-product leave within that second, its calculated exit is the further step, and gives no range. By our own criterion the inhibitor stays where a lone molecule takes the layer's form within 100 s at 100 Pa, and then can't return to the gas within a second. A form that loses an H to a metal, or an acidic one to a bare metallic nitride's N or a metal's adsorbed O (whose hop to the metal is assumed), stays instead unless it's over 0.2 eV uphill in free energy, with that H adsorbed or gone as H₂ at 0.1 Pa, and always where we lack the H's energy. The layer is then taken to be complete, unless heat removes one of its molecules, or takes one over the top of a scission on a metal (other than a β hydrogen's), within a second, which may only thin it, and the precursor then has no rate. Nor has it where a form that wouldn't last crosses such a top, or loses one of two fragments other than H, sooner than it returns to the gas. Otherwise, where no form stays the surface is taken to be clean, though a few molecules may still break there, and where only another form does, whose layer wasn't calculated, the precursor has no rate. A layer is full by our own cut-off on what a further molecule gains, and a missing molecule's site is as it was before the inhibitor came. Further bonds, cross-links and reactions of a molecule's leftover ligands are left out, and only a few sorts of loss were searched. A form that has given off a by-product is assumed not to return, though on a hydroxylated oxide it might, by taking a neighbouring OH's proton.", "the_inhibitor's_fate": {"Mo(110)": {"r²SCAN+rVV10": ["thins or decomposes", "thins or decomposes", "thins or decomposes"], "rev-vdW-DF2": ["thins or decomposes", "thins or decomposes", "thins or decomposes"], "optB88-vdW": ["thins or decomposes", "thins or decomposes", "thins or decomposes"]}, "SiO₂": {"r²SCAN+rVV10": ["reacts too slowly to stay", "reacts too slowly to stay", "reacts too slowly to stay"], "rev-vdW-DF2": ["reacts too slowly to stay", "reacts too slowly to stay", "reacts too slowly to stay"], "optB88-vdW": ["reacts too slowly to stay", "reacts too slowly to stay", "reacts too slowly to stay"], "HSE06-D3(BJ)": ["reacts too slowly to stay", "reacts too slowly to stay", "reacts too slowly to stay"], "ωB97M-V": ["reacts too slowly to stay", "reacts too slowly to stay", "reacts too slowly to stay"]}}, "log10_of_the_precursor's_uptake_on_Mo(110)_over_that_on_SiO₂": {"without the inhibitor": {"r²SCAN+rVV10": [0.0, 0.0, 0.0], "rev-vdW-DF2": [0.1, 0.4, 1.0], "optB88-vdW": [0.0, 0.0, 0.1], "spread": [0.1, 0.4, 1.0]}}, "at_250_C": {"without the inhibitor": "By r²SCAN+rVV10, on Mo(110) the precursor binds by 3.2 eV and stays, and is assumed to be taken up at every collision, which is an upper limit, as any barrier on its way in is left out. On SiO₂ the precursor is taken up by reacting (O–H* + HfCl₄ → O–HfCl₃* + HCl), at about 10^4 s⁻¹. Its calculated uptake is within tenfold on the two by all 3 methods. It's over 1 s⁻¹ on both by all 3 methods."}}, "run_times": {"about": "Measured hours of all the calculations that this pair draws on, most of which other records share. A card is a GPU.", "programs": ["dft", "dft", "PET-MAD-S 1.6.0", "simple-dftd3 1.7"], "r²SCAN+rVV10": {"core_hours": 1476.14}, "rev-vdW-DF2": {"core_hours": 237.23}, "optB88-vdW": {"core_hours": 269.14}, "HSE06-D3(BJ)": {"core_hours": 0.42, "card_hours": 0.12}, "ωB97M-V": {"core_hours": 1.17, "card_hours": 0.24}, "searches, and other runs": {"core_hours": 612.87, "card_hours": 0.23}}}